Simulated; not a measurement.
{"property": "hyperfine couplings of a paramagnetic defect, as ESR and ENDOR would see them", "host": "diamond", "formula": "C", "defect": "O on a site of C next to O on a site of C", "symbol": "O_C–O_C", "charge": -1, "spin_S": "1/2", "method": "Every coupling is calculated by DFT, and not measured, in the plane-wave PAW program VASP 6.6.1 (a patched build), with the tensors as in Szász, Hornos, Marsman and Gali (Phys. Rev. B 88, 075202). Each is under its method's name: the screened hybrid HSE06; DD-PBE0, an unscreened hybrid with a share of 1/ε∞ = 0.173 of exact exchange (with ε∞ from r²SCAN in our DFT code); the meta-GGA r²SCAN; or the GGA PBEsol. With less exact exchange a trapped carrier tends to spread further. The cell has 216 sites, on r²SCAN's lattice from our DFT code, with the Γ point alone, a cutoff of 400 eV and the PAW files C and O. The starting structure and the spin came from an earlier search over sites, shapes and spins, in r²SCAN and HSE06 in our DFT code. HSE06 relaxed it at that spin, aiming at forces under 0.05 eV/Å. Each method was then made self-consistent at that one structure and spin, from HSE06's orbitals. The contact term includes VASP's perturbative term for the core's polarisation at C and O, which VASP finds with a GGA's potential in every method. The calculation is scalar-relativistic, with no spin–orbit coupling, and so has no g shift and no orbital term. It has no vibrations either. Nuclear spins, moments and abundances are from EasySpin's table, after Stone (IAEA INDC(NDS)-0658 and 0650).", "lab_check": "For nuclei other than transition-metal guests' own, the method passed its check against 73 measured couplings of 45 centres: HSE06's median error in a coupling's size was 7%, with 65 within 30%. DD-PBE0's was 7%, r²SCAN's 10% and PBEsol's 19%. HSE06's median error in 16 measured quadrupole couplings' sizes was 8%, and 58 of 71 centres had the point group of their source's model. Signs weren't checked, and many of the measured values were read from abstracts or from others' tables. Another 8 measured centres have no finished calculation.", "known_error": "In tests in HSE06 on a few centres, the largest coupling of the atom with the most spin changed by up to 7% in a cell twice as large (5 centres, in SiC, AlN, Si₃N₄ and HfO₂), by up to 3% with a higher cutoff and finer grids (9 centres), and by under 1% when relaxed further (10). In the first two of those tests, weaker couplings changed by up to 11% and 6%. All of those were at the Γ point. For five more centres in smaller cells of InGaZnO₄, In₂O₃ and ZnO, three of them at a mean-value point, the higher cutoff and finer grids changed none by over 4%. In narrower gaps the spin reaches further, and the errors are larger: for Se⁺ in Si, in PBEsol, 512 sites on a mesh changed the nearest Si's coupling by about 20%, and a weaker one by over a factor of two. Each PAW file was tested on a few small radicals or free ions, against all-electron X2C in PySCF in the same functional, with the coupling's operator by our own code. Each isotope below has VASP's error in a for the worst test with s-like spin, and for the worst with pure p or d spin, whose a comes from polarisation alone, where there was such a test. Those errors are percentages of the all-electron HSE06 value, and a positive one lies on the side away from zero. With p or d spin, much of r²SCAN's and PBEsol's difference from HSE06 in a is this error in the core's treatment, so b and the atoms' spins compare the functionals more fairly. The field gradients weren't tested in that way. Quadrupole couplings of B, Zn, Ga, Ge and In may be somewhat off. Searching 61 defects again, with three times the random moves, found a lower state at 7 of their 183 stable charges (4%).", "definitions": "Couplings are for H = S·A·I, with the state's whole spin S, and include the sign of the isotope's magnetic moment. The isotropic part a is the contact term. The axial part b is half of the dipolar principal value of largest size, so an axial tensor has a + 2b along its axis and a − b across it. At g = 2, 28.0 MHz splits a line by 1 mT. Vzz is the electric field gradient's principal value of largest size, and η is |Vxx − Vyy|/|Vzz|. In the methods other than HSE06, b and Vzz are from the principal values whose axes lie nearest to HSE06's. An atom's spin is the net spin, in electrons, of all the space that is nearer to it than to any other atom, so a vacancy's is shared among its neighbours. The parts by angular momentum are those within its PAW sphere, which misses much of a diffuse orbital and can take in some of a neighbour's. Places are in Å from the defect's middle. They and the axes are in the Cartesian frame of the primitive cell below. A small v is a vacancy.", "structure_in_HSE06": {"in_words": "One O lies 0.40 Å from a 4-fold site of C, with 2 C at 1.38 Å. One O lies 0.45 Å from a 4-fold site of C, with 2 C at 1.37 Å. Those two atoms are 2.08 Å apart.", "atoms_as_element_x_y_z_spin": ["O 0.41 -0.86 0.41 0.10", "O -0.41 0.86 -0.41 0.02", "C 0.38 1.45 -1.36 0.00", "C -1.36 1.45 0.38 0.00", "C -0.50 -1.48 1.25 0.00", "C 1.25 -1.48 -0.50 0.00", "C 1.42 0.61 1.42 0.63"]}, "spin_on_all_atoms_by_element": {"HSE06": {"C": 0.88, "O": 0.12}, "DD-PBE0": {"C": 0.88, "O": 0.12}, "r²SCAN": {"C": 0.88, "O": 0.12}, "PBEsol": {"C": 0.87, "O": 0.13}}, "isotopes": {"¹⁷O": {"I": "5/2", "γ/2π_MHz/T": -5.774, "Q_barn": -0.0256, "natural_abundance_percent": 0.038, "tests_on_radicals": {"with s-like spin": {"all_electron_a_in_HSE06_MHz": -275, "VASP's_error_percent": {"HSE06": 3, "r²SCAN": 15, "PBEsol": 6}}, "with pure p spin": {"all_electron_a_in_HSE06_MHz": -58.8, "VASP's_error_percent": {"HSE06": 5, "r²SCAN": 69, "PBEsol": 19}}, "VASP's_error_in_b_in_HSE06_percent": 2}}, "¹³C": {"I": "1/2", "γ/2π_MHz/T": 10.708, "natural_abundance_percent": 1.07, "tests_on_radicals": {"with s-like spin": {"all_electron_a_in_HSE06_MHz": 288, "VASP's_error_percent": {"HSE06": 1, "r²SCAN": 9, "PBEsol": 5}}, "with pure p spin": {"all_electron_a_in_HSE06_MHz": 83.2, "VASP's_error_percent": {"HSE06": 5, "r²SCAN": 40, "PBEsol": 19}}, "VASP's_error_in_b_in_HSE06_percent": 3}}}, "about_the_shells": "No symmetry was imposed on the runs. The approximate point group has those of the crystal's operations that keep the nearby atoms within 0.07 Å (0.2 Å in a flexible network, if its bonds match), and the main spins and their couplings within 15%, in HSE06 or on a mesh if one was run. Spins and tensors are averaged over it, since the supercell and its k-point often have less symmetry than the defect. Where they split like nuclei by more than that, the group found is too low. A shell is the nuclei of one element that lie about as far from the defect's middle and whose principal values match within about 5% of the largest, by symmetry or by chance. Its values are their mean, and its place, neighbours and axis are those of one of them. Only the defect's own atoms, those with the most spin and the most strongly coupled are given, and none that lies nearly as close to the defect's image in the next cell. The values are for one frozen structure, whose spin can be gathered on fewer atoms than ESR finds. A real centre that hops or tunnels between like distortions shows their average, and one on another of the host's sites may differ.", "approximate_point_group": "Cs", "shells": [{"nucleus": "¹⁷O", "count": 1, "role": "the defect's own", "place_Å": "0.41 -0.86 0.41", "from_the_nearest_atom_with_the_most_spin_Å": 2.04, "neighbours": "2 C at 1.38 Å", "spin_on_each_atom": {"HSE06": 0.1, "DD-PBE0": 0.098, "r²SCAN": 0.093, "PBEsol": 0.084}, "spin_in_its_sphere_in_HSE06": {"s": 0.017, "p": 0.072}, "isotropic_a_MHz": {"HSE06": -163, "DD-PBE0": -150, "r²SCAN": -153, "PBEsol": -104}, "core's_part_of_a_in_HSE06_MHz": 10.7, "axial_b_MHz": {"HSE06": -16.2, "DD-PBE0": -16.1, "r²SCAN": -15.4, "PBEsol": -13.8}, "principal_values_in_HSE06_MHz": [-195, -147, -146], "axis_of_b_in_HSE06": "0.55 0.63 0.55", "quadrupole_coupling_eQVzz/h_MHz": {"HSE06": -13.0, "DD-PBE0": -12.9, "r²SCAN": -12.9, "PBEsol": -12.2}, "η_in_HSE06": 0.72}, {"nucleus": "¹⁷O", "count": 1, "role": "the defect's own", "place_Å": "-0.41 0.86 -0.41", "from_the_nearest_atom_with_the_most_spin_Å": 2.61, "neighbours": "2 C at 1.37 Å", "spin_on_each_atom": {"HSE06": 0.02, "DD-PBE0": 0.026, "r²SCAN": 0.025, "PBEsol": 0.048}, "spin_in_its_sphere_in_HSE06": {"p": 0.02}, "isotropic_a_MHz": {"HSE06": 6.77, "DD-PBE0": 7.41, "r²SCAN": 6.51, "PBEsol": -3.96}, "core's_part_of_a_in_HSE06_MHz": 4.1, "axial_b_MHz": {"HSE06": -4.61, "DD-PBE0": -5.78, "r²SCAN": -5.56, "PBEsol": -9.57}, "principal_values_in_HSE06_MHz": [11.9, 10.9, -2.45], "axis_of_b_in_HSE06": "0.66 0.34 0.66", "quadrupole_coupling_eQVzz/h_MHz": {"HSE06": -13.6, "DD-PBE0": -13.5, "r²SCAN": -13.4, "PBEsol": -12.6}, "η_in_HSE06": 0.53}, {"nucleus": "¹³C", "count": 1, "role": "the one with the most spin in HSE06", "place_Å": "1.42 0.61 1.42", "neighbours": "3 C at 1.48 to 1.49 Å", "spin_on_each_atom": {"HSE06": 0.631, "DD-PBE0": 0.593, "r²SCAN": 0.611, "PBEsol": 0.423}, "spin_in_its_sphere_in_HSE06": {"s": 0.039, "p": 0.406}, "isotropic_a_MHz": {"HSE06": 188, "DD-PBE0": 170, "r²SCAN": 223, "PBEsol": 109}, "core's_part_of_a_in_HSE06_MHz": -88.4, "axial_b_MHz": {"HSE06": 74.1, "DD-PBE0": 70.2, "r²SCAN": 74.4, "PBEsol": 49.9}, "principal_values_in_HSE06_MHz": [337, 114, 114], "axis_of_b_in_HSE06": "0.57 0.59 0.57"}, {"nucleus": "¹³C", "count": 2, "place_Å": "3.08 2.24 1.28", "from_the_nearest_atom_with_the_most_spin_Å": 2.33, "neighbours": "4 C at 1.53 to 1.55 Å", "spin_on_each_atom": {"HSE06": 0.036, "DD-PBE0": 0.034, "r²SCAN": 0.035, "PBEsol": 0.026}, "spin_in_its_sphere_in_HSE06": {"s": 0.006, "p": 0.019}, "isotropic_a_MHz": {"HSE06": 43.3, "DD-PBE0": 41.0, "r²SCAN": 44.6, "PBEsol": 32.0}, "core's_part_of_a_in_HSE06_MHz": -3.21, "axial_b_MHz": {"HSE06": 4.05, "DD-PBE0": 3.83, "r²SCAN": 3.99, "PBEsol": 2.75}, "principal_values_in_HSE06_MHz": [51.4, 39.4, 39.1], "axis_of_b_in_HSE06": "0.60 0.59 0.55"}, {"nucleus": "¹³C", "count": 1, "place_Å": "3.08 0.43 3.08", "from_the_nearest_atom_with_the_most_spin_Å": 2.35, "neighbours": "4 C at 1.53 to 1.55 Å", "spin_on_each_atom": {"HSE06": 0.026, "DD-PBE0": 0.025, "r²SCAN": 0.026, "PBEsol": 0.02}, "spin_in_its_sphere_in_HSE06": {"s": 0.004, "p": 0.013}, "isotropic_a_MHz": {"HSE06": 29.6, "DD-PBE0": 28.0, "r²SCAN": 30.4, "PBEsol": 22.0}, "core's_part_of_a_in_HSE06_MHz": -2.13, "axial_b_MHz": {"HSE06": 2.83, "DD-PBE0": 2.64, "r²SCAN": 2.76, "PBEsol": 1.79}, "principal_values_in_HSE06_MHz": [35.3, 27.1, 26.5], "axis_of_b_in_HSE06": "0.60 0.53 0.60"}, {"nucleus": "¹³C", "count": 1, "place_Å": "-1.53 -0.63 -1.53", "from_the_nearest_atom_with_the_most_spin_Å": 4.36, "neighbours": "3 C at 1.46 to 1.47 Å", "spin_on_each_atom": {"HSE06": 0.051, "DD-PBE0": 0.08, "r²SCAN": 0.082, "PBEsol": 0.189}, "spin_in_its_sphere_in_HSE06": {"s": 0.004, "p": 0.033}, "isotropic_a_MHz": {"HSE06": 19.2, "DD-PBE0": 26.7, "r²SCAN": 30.4, "PBEsol": 50.9}, "core's_part_of_a_in_HSE06_MHz": -7.08, "axial_b_MHz": {"HSE06": 6.23, "DD-PBE0": 9.56, "r²SCAN": 9.97, "PBEsol": 21.9}, "principal_values_in_HSE06_MHz": [31.7, 13.0, 13.0], "axis_of_b_in_HSE06": "0.56 0.61 0.56"}, {"nucleus": "¹³C", "count": 2, "place_Å": "0.40 1.36 2.18", "from_the_nearest_atom_with_the_most_spin_Å": 1.48, "neighbours": "4 C at 1.48 to 1.55 Å", "spin_on_each_atom": {"HSE06": -0.004, "DD-PBE0": -0.003, "r²SCAN": -0.008, "PBEsol": 0.003}, "spin_in_its_sphere_in_HSE06": {"s": -0.004, "p": -0.018}, "isotropic_a_MHz": {"HSE06": -27.7, "DD-PBE0": -24.3, "r²SCAN": -26.4, "PBEsol": -13.5}, "core's_part_of_a_in_HSE06_MHz": 3.47, "axial_b_MHz": {"HSE06": 1.13, "DD-PBE0": 1.15, "r²SCAN": 1.14, "PBEsol": 1.01}, "principal_values_in_HSE06_MHz": [-29.2, -28.4, -25.4], "axis_of_b_in_HSE06": "0.62 -0.58 -0.54"}, {"nucleus": "¹³C", "count": 1, "place_Å": "2.18 -0.44 2.18", "from_the_nearest_atom_with_the_most_spin_Å": 1.49, "neighbours": "4 C at 1.49 to 1.55 Å", "spin_on_each_atom": {"HSE06": -0.006, "DD-PBE0": -0.004, "r²SCAN": -0.009, "PBEsol": 0.002}, "spin_in_its_sphere_in_HSE06": {"s": -0.004, "p": -0.017}, "isotropic_a_MHz": {"HSE06": -24.3, "DD-PBE0": -21.3, "r²SCAN": -22.9, "PBEsol": -11.9}, "core's_part_of_a_in_HSE06_MHz": 3.26, "axial_b_MHz": {"HSE06": 0.91, "DD-PBE0": 0.95, "r²SCAN": 0.93, "PBEsol": 0.88}, "principal_values_in_HSE06_MHz": [-25.8, -24.7, -22.5], "axis_of_b_in_HSE06": "0.59 -0.55 0.59"}], "agreement_between_methods": {"about": "Each is against HSE06. The overlap is 1 − Σ|s − s′|/Σ(|s| + |s′|) over all atoms, and is 1 where their spins are the same. The counts and the mean are over the shells above that have a principal value of 5 MHz or more in HSE06, and the mean is of the changes' sizes, in the principal value whose axis lies nearest to that of HSE06's largest.", "DD-PBE0": {"overlap_of_the_atoms'_spins": 0.95, "shells_with_the_same_sign_of_a": "8 of 8", "same_strongest_shell": true, "mean_change_in_the_largest_principal_value_percent": 14}, "r²SCAN": {"overlap_of_the_atoms'_spins": 0.95, "shells_with_the_same_sign_of_a": "8 of 8", "same_strongest_shell": true, "mean_change_in_the_largest_principal_value_percent": 12}, "PBEsol": {"overlap_of_the_atoms'_spins": 0.74, "shells_with_the_same_sign_of_a": "7 of 8", "same_strongest_shell": true, "mean_change_in_the_largest_principal_value_percent": 59}}, "host_crystal": {"space_group": "Fd-3m", "primitive_cell_Å": ["0.0000 1.7799 -1.7799", "-1.7799 -1.7799 0.0000", "0.0000 1.7799 1.7799"], "supercell_matrix": [[-3, 0, 3], [-3, 0, -3], [-3, -6, -3]], "nearest_image_Å": 10.7}, "run_times": ["a rough start in PBEsol or PBEsol+U, an HSE06 relaxation, and the couplings in HSE06 and then in the three other methods, in VASP (216 atoms): 2,064 s on 16 vCPUs (Intel Xeon)."]}